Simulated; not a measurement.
{"formula": "LaAg3Sn2", "space_group": "C2/m", "property": "optical response and colour of a metal", "method": {"name": "r²SCAN", "program": "dft", "known_error": "In our tests on 21 metals, its reflectance near 633 nm missed the measured one by 4 percentage points in the median, but by 19 to 28 in copper, TiN and AuAl₂, and in an earlier test by 38 in VN."}, "notes": ["The spectrum is that of independent particles, without local fields or spin–orbit coupling. The free electrons' damping isn't calculated, but taken as 0.1 eV. The transitions between bands are smeared by 0.1 eV, and their lifetimes, which would smooth peaks and dips, are left out.", "A reflectance is a flat surface's at normal incidence, and the colour is that of its mirror reflection in daylight. They and ε are means over polarisations. The film is free-standing and has that mean ε, and the sunlight is AM1.5G. The sphere is far smaller than the wavelength, and a value for a range is a mean over photon energy.", "r²SCAN puts the filled d bands of Ag too high, so any transitions from them begin too low, in a true metal by some tenths of an eV. r²SCAN misplaces the f levels of La, so the transitions from or to them are unreliable.", "The lowest plasmon is taken as the first energy at which ε₁ rises through zero with an ε₂ under 2, or under 5 if that zero is sharp. The strongest peak of energy loss can lie far higher. Over 8 eV ε₁ often grazes zero, so the plasmon can be many eV wide, and another zero could have counted. Its energy hasn't been tested against measurement."], "structure": {"cell": {"a": 17.45, "b": 4.664, "c": 7.33, "beta": 111.14}, "sites": [["La", "4i", 0.1267, 0, 0.1795], ["Ag", "4i", 0.0684, 0, 0.6829], ["Ag", "4i", 0.3083, 0, 0.09], ["Ag", "4i", 0.365, 0, 0.497], ["Sn", "4i", 0.2285, 0, 0.6876], ["Sn", "4i", 0.4844, 0, 0.186]], "relaxed_in": "r²SCAN", "starting_structure": "a calculated one from the Alexandria database"}, "values": {"unscreened_plasma_energy_of_free_electrons_eV": 3.63, "least_unscreened_plasma_energy_over_polarisations_eV": 2.7, "polarisation_of_plasmon_and_onset": "in the direction in which the crystal conducts best", "lowest_plasmon_eV": 11.66, "interband_onset_eV": null, "reflectance_percent": {"450 nm": 54, "550 nm": 55, "633 nm": 56, "650 nm": 56}, "permittivity_at_633_nm": {"ε1": 1.1, "ε2": 24}, "interband_ε2": {"0.5 eV": 44, "0.75 eV": 32, "1 eV": 25, "1.25 eV": 24, "1.5 eV": 24, "2 eV": 23, "3 eV": 14, "5 eV": 6.2}, "colour_CIELAB": {"L*": 79, "a*": 0, "b*": 1, "C*": 1}, "sunlight_absorbed_by_an_opaque_piece_percent": 43, "daylight_through_a_10_nm_film_percent": 22, "width_of_hyperbolic_range_eV": 0.0, "absorption_of_a_small_sphere_in_water_um2_per_um3": {"400 to 700 nm": 15, "700 to 1350 nm": 4.9}, "mean_interband_ε2_from_800_to_2500_nm": 28}, "ground_state": {"method": "r²SCAN", "program": "dft", "energy_above_hull_meV_per_atom": 35, "magnetic_order": "none"}, "notes_on_the_results": {"notes": ["The free electrons' plasma energy is 3.63 eV (4.3 along b, 3.7 at 25° from c and 2.7 at 46° from a). The plasmon is given for light polarised in the direction in which the crystal conducts best. That polarisation's ε₁ first rises through zero at 1.06 eV, but with an ε₂ of 19 that is too damped to count as a plasmon. The lowest zero that is sharp, or has little loss, is the plasmon at 11.66 eV.", "For light polarised in the direction in which the crystal conducts best, the ε₂ of the transitions between bands is already over 1 at 0.3 eV, the lowest energy that is looked at, so no onset is given. A clear window, in which it stays under 1 just above the plasmon, is looked for only where the plasmon lies under 5 eV.", "At 633 nm, by axis, ε is −5.3 + 19i at 31° from c, 3.5 + 19i along b and 5.3 + 33i at 52° from a. Depending on the polarisation, the reflectance runs from 50 to 60%, a contrast of 10 points.", "The absorption of a small sphere of it in water has no strong, clear peak between 0.5 and 5 eV, but rises to 85 μm² per μm³ by 5 eV. The sphere's plasmon needs ε₁ near −3.5 and a small ε₂.", "From 0.59 eV to 2.62 eV, ε₁ is negative for one polarisation and positive for another. But to count as hyperbolic it has to be larger in size than ε₂ in both, and no such range is 0.05 eV wide. Within that stretch it comes nearest at 0.77 eV, where ε is −16 + 25i along b and 12 + 18i at 52° from a."]}, "run_times": {"this_property": ["r²SCAN single point with independent-particle optics (12 atoms, 240 k-points, 120-point k-mesh for the optics, 199 bands, k·p interpolation between the k-points): 82 s on 16 vCPUs (AMD EPYC)."]}}